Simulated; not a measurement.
{"series": "On the (110) face of a rutile difluoride, Hacac hands one acac to a metal atom, and leaves with one of the surface's halogen atoms", "what_changes": "the compound", "about": "These values are gathered from the members' own records, and the series may have further members that aren't given here. A pair of members is compared in the methods that have both. The methods disagree on it if two put it in opposite orders, each by more than any stated margin, and it's otherwise too close to tell if one is within that margin. Signs are counted likewise. A percentage is null where the mean size is within the margin. Agreement between methods doesn't show that they're right.", "quantities": [{"quantity": "the adsorption energy, in eV", "methods_and_checks": ["A model of a step in thermal atomic layer etching. Materials and reagents are varied systematically, so this pair needn't be a known or workable etch. A star marks what is bound to the surface. Each gas is the one written molecule, though some would condense or form dimers, as those of Al and Ga do strongly. Plane-wave PAW DFT on slabs in the DFT code, with no zero-point terms. A learned potential proposed the structures, r²SCAN+rVV10 converged them, and any other method is a single point on those. This sort missed our check against the temperatures at which chlorosilanes begin to exchange Cl for F on fluoride powders, which tests only an order. Over 14 cases, the path's highest point over the free reagent in r²SCAN+rVV10 put 16 of 22 like pairs (73%) in the measured order, where the mark was 75% and chance gives 50%. No other reagent or sort of surface was tested. Si(CH₃)₄, which doesn't react, lay above SiCl₄ on 5 of the 5 fluorides that have both values, where the mark was 5 of 6. No single step's measured barrier was found. RPBE has no dispersion term, so can put a state that dispersion binds, as it does a large adsorbed molecule, far too high. The methods' agreement is therefore also counted without it. A search with twice the effort and another seed led DFT to a highest saddle or a product over 0.1 eV lower in 8 of 28 repeated cases (by up to 1.19 eV), and to another sort of outcome in 3. On bare oxides alone, it found a lower one in 4 of 7. "], "members": [{"member": "MgF₂", "note": "F* + Hacac → acac* + HF. acac is acetylacetonate. Its own record lists a doubt.", "r²SCAN+rVV10": -1.92, "HSE06-D3(BJ)": -1.81, "rev-vdW-DF2": -1.62, "RPBE": -0.47, "ωB97M-V": -1.88}, {"member": "ZnF₂", "note": "F* + Hacac → acac* + HF. acac is acetylacetonate. Its own record lists a doubt.", "r²SCAN+rVV10": -1.86, "HSE06-D3(BJ)": -1.57, "rev-vdW-DF2": -1.46, "RPBE": -0.14, "ωB97M-V": -1.74}], "agreement": {"margin": 0.03, "all methods but RPBE": {"on_each_member's_sign": {"agree": 2, "disagree": 0}, "on_each_pair's_order": {"agree": 1, "disagree": 0}}, "all methods": {"on_each_member's_sign": {"agree": 2, "disagree": 0}, "on_each_pair's_order": {"agree": 1, "disagree": 0}}, "HSE06-D3(BJ) against r²SCAN+rVV10": {"on_each_member's_sign": {"agree": 2, "disagree": 0}, "on_each_pair's_order": {"agree": 1, "disagree": 0}, "mean_difference": 0.2, "mean_absolute_difference_as_percent_of_the_mean_size": 10.6, "mean_absolute_difference_in_changes_between_members_as_percent_of_their_mean_size": 300.0}, "rev-vdW-DF2 against r²SCAN+rVV10": {"on_each_member's_sign": {"agree": 2, "disagree": 0}, "on_each_pair's_order": {"agree": 1, "disagree": 0}, "mean_difference": 0.35, "mean_absolute_difference_as_percent_of_the_mean_size": 18.5, "mean_absolute_difference_in_changes_between_members_as_percent_of_their_mean_size": 166.7}, "ωB97M-V against r²SCAN+rVV10": {"on_each_member's_sign": {"agree": 2, "disagree": 0}, "on_each_pair's_order": {"agree": 1, "disagree": 0}, "mean_difference": 0.08, "mean_absolute_difference_as_percent_of_the_mean_size": 4.2, "mean_absolute_difference_in_changes_between_members_as_percent_of_their_mean_size": 133.3}, "RPBE against r²SCAN+rVV10": {"on_each_member's_sign": {"agree": 2, "disagree": 0}, "on_each_pair's_order": {"agree": 1, "disagree": 0}, "mean_difference": 1.58, "mean_absolute_difference_as_percent_of_the_mean_size": 83.9, "mean_absolute_difference_in_changes_between_members_as_percent_of_their_mean_size": 450.0}}}, {"quantity": "the reaction energy, in eV", "methods_and_checks": ["A model of a step in thermal atomic layer etching. Materials and reagents are varied systematically, so this pair needn't be a known or workable etch. A star marks what is bound to the surface. Each gas is the one written molecule, though some would condense or form dimers, as those of Al and Ga do strongly. Plane-wave PAW DFT on slabs in the DFT code, with no zero-point terms. A learned potential proposed the structures, r²SCAN+rVV10 converged them, and any other method is a single point on those. This sort missed our check against the temperatures at which chlorosilanes begin to exchange Cl for F on fluoride powders, which tests only an order. Over 14 cases, the path's highest point over the free reagent in r²SCAN+rVV10 put 16 of 22 like pairs (73%) in the measured order, where the mark was 75% and chance gives 50%. No other reagent or sort of surface was tested. Si(CH₃)₄, which doesn't react, lay above SiCl₄ on 5 of the 5 fluorides that have both values, where the mark was 5 of 6. No single step's measured barrier was found. RPBE has no dispersion term, so can put a state that dispersion binds, as it does a large adsorbed molecule, far too high. The methods' agreement is therefore also counted without it. A search with twice the effort and another seed led DFT to a highest saddle or a product over 0.1 eV lower in 8 of 28 repeated cases (by up to 1.19 eV), and to another sort of outcome in 3. On bare oxides alone, it found a lower one in 4 of 7. "], "members": [{"member": "MgF₂", "note": "F* + Hacac → acac* + HF. acac is acetylacetonate. The surface after is in the lowest form that was found with the ligand on that atom, and not the path's own. Its own record lists a doubt.", "r²SCAN+rVV10": -0.35, "rev-vdW-DF2": -0.22, "RPBE": 0.4, "HSE06-D3(BJ)": -0.45, "ωB97M-V": -0.45}, {"member": "ZnF₂", "note": "F* + Hacac → acac* + HF. acac is acetylacetonate. The surface after is in the lowest form that was found with the ligand on that atom, and not the path's own. Its own record lists a doubt.", "r²SCAN+rVV10": -0.44, "rev-vdW-DF2": -0.25, "RPBE": 0.48, "HSE06-D3(BJ)": -0.43, "ωB97M-V": -0.49}], "agreement": {"margin": 0.03, "all methods but RPBE": {"on_each_member's_sign": {"agree": 2, "disagree": 0}, "on_each_pair's_order": {"agree": 0, "disagree": 0, "too_close_to_tell": 1}}, "all methods": {"on_each_member's_sign": {"agree": 0, "disagree": 2}, "on_each_pair's_order": {"agree": 0, "disagree": 1}}, "rev-vdW-DF2 against r²SCAN+rVV10": {"on_each_member's_sign": {"agree": 2, "disagree": 0}, "on_each_pair's_order": {"agree": 0, "disagree": 0, "too_close_to_tell": 1}, "mean_difference": 0.16, "mean_absolute_difference_as_percent_of_the_mean_size": 40.5, "mean_absolute_difference_in_changes_between_members_as_percent_of_their_mean_size": 66.7}, "HSE06-D3(BJ) against r²SCAN+rVV10": {"on_each_member's_sign": {"agree": 2, "disagree": 0}, "on_each_pair's_order": {"agree": 0, "disagree": 0, "too_close_to_tell": 1}, "mean_difference": -0.045, "mean_absolute_difference_as_percent_of_the_mean_size": 13.9, "mean_absolute_difference_in_changes_between_members_as_percent_of_their_mean_size": 122.2}, "ωB97M-V against r²SCAN+rVV10": {"on_each_member's_sign": {"agree": 2, "disagree": 0}, "on_each_pair's_order": {"agree": 1, "disagree": 0}, "mean_difference": -0.075, "mean_absolute_difference_as_percent_of_the_mean_size": 19.0, "mean_absolute_difference_in_changes_between_members_as_percent_of_their_mean_size": 55.6}, "RPBE against r²SCAN+rVV10": {"on_each_member's_sign": {"agree": 0, "disagree": 2}, "on_each_pair's_order": {"agree": 0, "disagree": 1}, "mean_difference": 0.835, "mean_absolute_difference_as_percent_of_the_mean_size": 211.4, "mean_absolute_difference_in_changes_between_members_as_percent_of_their_mean_size": 188.9}}}]}